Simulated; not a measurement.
{"material": "amorphous BeO on monolayer MoTe₂", "family": "amorphous insulators on monolayer channels", "design": {"channel": "MoTe2", "host": "Be", "guest": null, "share": 0.2, "nitrogen": 0}, "what": "one periodic stack of amorphous BeO and monolayer MoTe₂, with two interfaces", "formula": "Be104Mo12H8O108Te24", "method": "A stack is periodic, with one perfect trigonal prismatic sheet of 12 formula units between the two faces of a film of the insulator. The film was melted and quenched alone by the learned potential PET-MAD, with every mass set to 25 u, and four hydrogens on each face, which extra anions balance (two H₂O in an oxide). Restraints kept it within 21 Å, the anions apart, and each hydrogen on an anion near its face. That potential, with D3's dispersion, laid the sheet on the film and set the stack's height. Then r²SCAN+rVV10 relaxed its atoms for up to about eight steps at Γ, and r²SCAN at one other k-point lined up the sheet and the film's middle by the potentials at their atoms. The insulator's edges are medians over 6 cells of the glass alone, which PET-MAD quenched and r²SCAN relaxed. They are from PBE0 with 1/ε∞ of exact exchange, in one snapshot of PET-MAD's zero-point and 300 K vibrations. The sheet is cut from the 2H crystal, as r²SCAN+rVV10 relaxes that. Its edges are the free sheet's in HSE06, each moved as spin–orbit coupling moves r²SCAN's. The code is our DFT code, but for the crystal, the spin–orbit shifts and the glass's ε∞, which are VASP's.", "check_against_measurements": {"summary": "This method failed its check, against 20 barriers for holes by photoemission on MoS₂ and WS₂ of one or more layers. A change of insulator was 1.31 eV off (root mean square), where 0.5 was allowed and predicting no change gives 1.28. The values were 1.0 eV off, and the worst, one each of TiO₂ and ZnO, 2.5 eV. Three changes of channel on silica were 0.95 eV off, against 0.57. Six conduction edges by internal photoemission were from 0.4 eV too low to 1.4 eV too high. These figures are from before hydrogen was tethered to the anions in the melt. The channel's gap, which the barrier for electrons subtracts, is unchecked, as are the density, the permittivity and the bonds.", "properties": {}}, "caveats": ["The barriers rest on the dipoles of the film's faces, which the potential and the assumed amount of hydrogen set, and the standard errors leave that out. The potential feels no long-range field, and nothing keeps a film unpolarised. So a stack's barriers are for the film's middle, between faces whose own can differ by 2 eV. An insulator that is grown on a sheet may meet it quite differently, and its screening of the sheet's gap isn't included.", "A stack has a gap if r²SCAN gives it over 0.3 eV at its one k-point. The others are averaged in, and the mean is unsound if they are the majority.", "By our own rule, a cell is partly crystallised if its cations' strongest Bragg peak is over half a perfect crystal's. Glassy ones have 0.15 to 0.4 of it, and some lie between.", "The hybrid's gaps of these glasses can miss those of real films by about 2 eV either way. Silica's is 9.9 eV against a measured 8.9 (Afanas'ev and Stesmans, 2000).", "The quick quench leaves defects in some films, such as molecules of water, or silicon with under four anions."], "this_stack": {"electron_barrier_ev": 4.056, "hole_barrier_ev": 2.906, "r2scan_gap_at_one_k_point_ev": 1.485}, "mean_of_all_stacks": {"electron_barrier_ev": 3.506, "hole_barrier_ev": 3.456, "percent_with_a_gap": 100.0}, "partly_crystallised": false, "strongest_bragg_peak_of_the_cations": 0.247, "closest_pair_across_without_hydrogen": {"atoms": "Te–Be", "angstrom": 3.07}, "hydrogens_on_no_anion": 0, "oxygens_with_two_or_more_hydrogens": 0, "quench_ps": 15.0, "structure_from_learned_potential": {"lattice_angstrom": [[12.271, 0.0, 0.0], [-6.135, 10.627, 0.0], [0.0, 0.0, 23.006]], "sites_fractional": [["Mo", 0.1781, 0.6845, 0.0738], ["Te", 0.8467, 0.3513, 0.9964], ["Te", 0.8453, 0.3547, 0.1498], ["Mo", 0.346, 0.0224, 0.0738], ["Te", 0.0136, 0.6865, 0.9952], ["Te", 0.0135, 0.6857, 0.1527], ["Mo", 0.1785, 0.1842, 0.076], ["Te", 0.8452, 0.8517, 0.9973], ["Te", 0.8476, 0.852, 0.1549], ["Mo", 0.3474, 0.5173, 0.0768], ["Te", 0.0119, 0.183, 0.9975], ["Te", 0.0133, 0.1844, 0.1551], ["Mo", 0.5153, 0.8514, 0.075], ["Te", 0.1788, 0.5138, 0.9997], ["Te", 0.1787, 0.5186, 0.153], ["Mo", 0.513, 0.3511, 0.0756], ["Te", 0.1781, 0.0191, 0.9962], ["Te", 0.1796, 0.018, 0.1539], ["Mo", 0.6802, 0.686, 0.0764], ["Te", 0.3455, 0.3505, 0.9984], ["Te", 0.3463, 0.3499, 0.1544], ["Mo", 0.8478, 0.0186, 0.0765], ["Te", 0.5129, 0.6828, 0.9985], ["Te", 0.5133, 0.6856, 0.1547], ["Mo", 0.6773, 0.1849, 0.0746], ["Te", 0.3481, 0.8533, 0.9971], ["Te", 0.3482, 0.8553, 0.1484], ["Mo", 0.8474, 0.5214, 0.0734], ["Te", 0.5126, 0.1864, 0.9957], ["Te", 0.5117, 0.1845, 0.1536], ["Mo", 0.0133, 0.8523, 0.0749], ["Te", 0.6782, 0.5192, 0.9969], ["Te", 0.6809, 0.5187, 0.1531], ["Mo", 0.0117, 0.3484, 0.0758], ["Te", 0.6809, 0.0186, 0.9985], ["Te", 0.6802, 0.0195, 0.1533], ["Be", 0.8795, 0.301, 0.7273], ["Be", 0.2715, 0.0256, 0.669], ["Be", 0.427, 0.0766, 0.5123], ["Be", 0.9897, 0.979, 0.4348], ["Be", 0.9005, 0.1267, 0.4086], ["O", 0.1813, 0.3005, 0.6286], ["O", 0.5844, 0.3604, 0.5848], ["O", 0.4488, 0.6429, 0.5708], ["Be", 0.8344, 0.8018, 0.3462], ["Be", 0.3208, 0.3516, 0.6045], ["Be", 0.7915, 0.4317, 0.7976], ["O", 0.5836, 0.8742, 0.8771], ["Be", 0.4961, 0.58, 0.6125], ["O", 0.212, 0.4564, 0.517], ["O", 0.9451, 0.6763, 0.7289], ["Be", 0.3032, 0.9126, 0.3023], ["Be", 0.9367, 0.7969, 0.4541], ["O", 0.6412, 0.6179, 0.6284], ["O", 0.5477, 0.4716, 0.846], ["O", 0.2559, 0.8926, 0.4319], ["O", 0.7423, 0.8744, 0.596], ["Be", 0.4489, 0.7664, 0.856], ["O", 0.2547, 0.1964, 0.8227], ["Be", 0.4926, 0.8677, 0.6605], ["Be", 0.2422, 0.3062, 0.8488], ["Be", 0.3939, 0.5107, 0.3141], ["Be", 0.9111, 0.3999, 0.5475], ["O", 0.7681, 0.163, 0.7423], ["Be", 0.8735, 0.6071, 0.3249], ["O", 0.5955, 0.7631, 0.7207], ["O", 0.6221, 0.5706, 0.429], ["Be", 0.8956, 0.8553, 0.8295], ["Be", 0.2559, 0.7832, 0.6779], ["O", 0.7317, 0.5149, 0.773], ["O", 0.8853, 0.4541, 0.4937], ["Be", 0.1462, 0.576, 0.4085], ["O", 0.3917, 0.4196, 0.5415], ["Be", 0.7388, 0.8594, 0.4131], ["O", 0.5309, 0.5433, 0.7434], ["Be", 0.0523, 0.4204, 0.6403], ["Be", 0.6351, 0.9434, 0.4488], ["O", 0.1357, 0.176, 0.541], ["O", 0.2958, 0.0816, 0.5086], ["O", 0.4024, 0.1851, 0.308], ["Be", 0.6982, 0.1594, 0.5166], ["Be", 0.5985, 0.4921, 0.782], ["O", 0.9374, 0.3185, 0.8027], ["Be", 0.489, 0.6606, 0.7606], ["Be", 0.1382, 0.4472, 0.3308], ["O", 0.069, 0.1238, 0.7534], ["O", 0.4283, 0.1183, 0.6665], ["O", 0.1677, 0.8401, 0.5389], ["O", 0.4795, 0.7984, 0.3271], ["O", 0.9009, 0.7998, 0.6235], ["O", 0.1635, 0.0136, 0.6122], ["O", 0.7633, 0.4884, 0.6565], ["O", 0.7893, 0.27, 0.5642], ["Be", 0.4924, 0.1364, 0.3211], ["O", 0.7642, 0.1008, 0.8562], ["Be", 0.1876, 0.7586, 0.4174], ["Be", 0.4632, 0.535, 0.8484], ["O", 0.3412, 0.3696, 0.3083], ["O", 0.8842, 0.2255, 0.374], ["O", 0.2969, 0.5634, 0.3001], ["Be", 0.9542, 0.6625, 0.8434], ["Be", 0.4605, 0.2586, 0.6358], ["Be", 0.4222, 0.419, 0.7082], ["O", 0.3238, 0.4482, 0.8617], ["Be", 0.1876, 0.9338, 0.4841], ["Be", 0.6218, 0.5635, 0.3535], ["Be", 0.1844, 0.3079, 0.5146], ["O", 0.2294, 0.6962, 0.3697], ["Be", 0.7574, 0.1927, 0.3388], ["O", 0.908, 0.0733, 0.3056], ["Be", 0.8259, 0.9927, 0.6365], ["O", 0.0553, 0.5102, 0.3092], ["Be", 0.6352, 0.6598, 0.7024], ["Be", 0.0504, 0.3231, 0.8361], ["O", 0.4617, 0.3258, 0.4673], ["Be", 0.5478, 0.1018, 0.6722], ["O", 0.7561, 0.0718, 0.6276], ["Be", 0.4058, 0.9613, 0.44], ["O", 0.115, 0.4657, 0.8546], ["O", 0.5401, 0.979, 0.4117], ["O", 0.2038, 0.9474, 0.3105], ["Be", 0.2537, 0.5223, 0.8668], ["Be", 0.0872, 0.1753, 0.6034], ["O", 0.0993, 0.316, 0.3041], ["O", 0.6345, 0.2187, 0.3504], ["Be", 0.5268, 0.9794, 0.5459], ["Be", 0.5916, 0.1425, 0.4173], ["Be", 0.5744, 0.4171, 0.4248], ["O", 0.253, 0.7634, 0.2772], ["O", 0.7055, 0.2917, 0.8315], ["Be", 0.2517, 0.0954, 0.3292], ["O", 0.5291, 0.6073, 0.3289], ["Be", 0.2832, 0.6124, 0.6966], ["Be", 0.7761, 0.9863, 0.3357], ["O", 0.3292, 0.6581, 0.8925], ["Be", 0.8016, 0.1975, 0.805], ["Be", 0.9607, 0.0374, 0.7071], ["O", 0.3542, 0.7425, 0.6589], ["O", 0.2827, 0.9885, 0.8377], ["O", 0.4588, 0.1143, 0.4416], ["O", 0.8511, 0.2775, 0.2827], ["O", 0.4031, 0.9295, 0.5106], ["O", 0.0576, 0.9195, 0.4655], ["O", 0.5659, 0.4098, 0.3485], ["O", 0.8104, 0.9757, 0.7097], ["O", 0.4051, 0.5414, 0.4549], ["Be", 0.1956, 0.2709, 0.301], ["O", 0.8647, 0.7174, 0.8372], ["Be", 0.5465, 0.645, 0.4432], ["Be", 0.6194, 0.0094, 0.8659], ["Be", 0.5618, 0.1786, 0.8231], ["O", 0.9789, 0.0595, 0.6358], ["O", 0.559, 0.9897, 0.6954], ["O", 0.1935, 0.7154, 0.7355], ["O", 0.7713, 0.0017, 0.4115], ["O", 0.0934, 0.234, 0.8555], ["O", 0.0883, 0.7605, 0.8244], ["O", 0.8318, 0.405, 0.7342], ["Be", 0.2723, 0.8095, 0.529], ["O", 0.6074, 0.7894, 0.4427], ["Be", 0.2328, 0.1231, 0.5598], ["Be", 0.1012, 0.0097, 0.7501], ["Be", 0.819, 0.6654, 0.7742], ["Be", 0.1689, 0.5457, 0.5471], ["Be", 0.6434, 0.257, 0.5853], ["Be", 0.1695, 0.187, 0.4197], ["Be", 0.324, 0.119, 0.808], ["O", 0.8158, 0.4627, 0.3183], ["Be", 0.0092, 0.0325, 0.3045], ["Be", 0.078, 0.7184, 0.7591], ["Be", 0.8375, 0.5371, 0.714], ["O", 0.52, 0.881, 0.5936], ["O", 0.2381, 0.3184, 0.4507], ["O", 0.3964, 0.4695, 0.6488], ["O", 0.6611, 0.0102, 0.5153], ["O", 0.2586, 0.1419, 0.3984], ["O", 0.1669, 0.4679, 0.3987], ["O", 0.915, 0.5202, 0.8368], ["Be", 0.7695, 0.3651, 0.4584], ["Be", 0.7401, 0.8469, 0.7441], ["O", 0.4663, 0.19, 0.7874], ["Be", 0.9592, 0.5896, 0.4719], ["O", 0.6669, 0.2318, 0.6529], ["O", 0.04, 0.4681, 0.5788], ["Be", 0.5743, 0.7504, 0.3313], ["Be", 0.993, 0.4555, 0.8316], ["Be", 0.7641, 0.766, 0.6096], ["O", 0.8611, 0.8492, 0.4192], ["O", 0.2817, 0.3507, 0.7346], ["Be", 0.3348, 0.7124, 0.3228], ["O", 0.9633, 0.8894, 0.3138], ["O", 0.7788, 0.6471, 0.3489], ["Be", 0.1406, 0.9015, 0.8353], ["Be", 0.174, 0.8937, 0.5975], ["Be", 0.9133, 0.424, 0.3046], ["O", 0.0922, 0.6356, 0.4496], ["Be", 0.7433, 0.3618, 0.6794], ["O", 0.3495, 0.6354, 0.7564], ["O", 0.007, 0.9211, 0.7067], ["O", 0.5526, 0.1291, 0.553], ["Be", 0.6457, 0.8087, 0.8449], ["O", 0.1761, 0.4864, 0.6769], ["O", 0.5265, 0.0563, 0.8553], ["Be", 0.6722, 0.9467, 0.5782], ["Be", 0.2216, 0.2129, 0.7491], ["O", 0.8865, 0.6585, 0.4573], ["O", 0.0487, 0.9614, 0.8247], ["Be", 0.397, 0.7322, 0.5852], ["Be", 0.2337, 0.3955, 0.6798], ["Be", 0.7622, 0.5867, 0.4226], ["O", 0.2518, 0.0899, 0.7316], ["Be", 0.3044, 0.7278, 0.775], ["Be", 0.0634, 0.8492, 0.3134], ["Be", 0.8053, 0.2171, 0.6257], ["Be", 0.4282, 0.1977, 0.7241], ["O", 0.7781, 0.8717, 0.8178], ["Be", 0.3839, 0.3978, 0.4706], ["O", 0.2704, 0.6894, 0.5488], ["O", 0.017, 0.7042, 0.3179], ["Be", 0.4341, 0.3191, 0.3205], ["Be", 0.7154, 0.0472, 0.7], ["O", 0.4436, 0.9945, 0.312], ["Be", 0.3721, 0.5379, 0.5259], ["O", 0.7059, 0.2223, 0.4579], ["O", 0.0212, 0.1132, 0.4201], ["Be", 0.5254, 0.9422, 0.343], ["O", 0.7123, 0.4309, 0.4216], ["Be", 0.4617, 0.335, 0.543], ["Be", 0.2466, 0.455, 0.4455], ["Be", 0.3602, 0.1639, 0.4462], ["O", 0.9265, 0.3104, 0.6634], ["O", 0.6782, 0.0368, 0.3159], ["Be", 0.0951, 0.1196, 0.8231], ["O", 0.3558, 0.2399, 0.5917], ["O", 0.1513, 0.1305, 0.2989], ["O", 0.4772, 0.3281, 0.6956], ["Be", 0.3882, 0.9521, 0.8373], ["Be", 0.6845, 0.3761, 0.3534], ["Be", 0.6594, 0.4907, 0.6225], ["O", 0.7215, 0.8365, 0.3359], ["Be", 0.0151, 0.9462, 0.6344], ["O", 0.5207, 0.6775, 0.8325], ["O", 0.3761, 0.8254, 0.821], ["Be", 0.9566, 0.219, 0.3162], ["O", 0.2342, 0.8837, 0.6548], ["Be", 0.1162, 0.6579, 0.3147], ["Be", 0.9095, 0.7783, 0.6915], ["O", 0.7777, 0.7336, 0.7277], ["H", 0.2747, 0.5522, 0.2593], ["H", 0.8177, 0.2668, 0.2439], ["H", 0.2618, 0.7643, 0.2355], ["H", 0.6694, 0.0336, 0.2742], ["H", 0.8012, 0.0476, 0.8507], ["H", 0.605, 0.4811, 0.8766], ["H", 0.7289, 0.3023, 0.872], ["H", 0.2722, 0.6905, 0.8945]]}, "structure_after_r2scan": {"lattice_angstrom": [[12.271, 0.0, 0.0], [-6.135, 10.627, 0.0], [0.0, 0.0, 23.006]], "sites_fractional": [["Mo", 0.1495, 0.671, 0.0742], ["Te", 0.8306, 0.3519, 0.0034], ["Te", 0.8285, 0.3534, 0.1447], ["Mo", 0.3318, 0.038, 0.0739], ["Te", 0.9987, 0.6867, 0.9929], ["Te", 0.9998, 0.6869, 0.1565], ["Mo", 0.1481, 0.1692, 0.0767], ["Te", 0.8322, 0.8534, 0.0045], ["Te", 0.835, 0.8535, 0.149], ["Mo", 0.3329, 0.5323, 0.0768], ["Te", 0.9959, 0.1842, 0.9952], ["Te", 0.9974, 0.1844, 0.159], ["Mo", 0.5135, 0.8513, 0.0746], ["Te", 0.1631, 0.5132, 0.9971], ["Te", 0.1639, 0.5188, 0.1564], ["Mo", 0.5145, 0.3526, 0.0768], ["Te", 0.1635, 0.0208, 0.9932], ["Te", 0.1659, 0.0189, 0.1577], ["Mo", 0.6532, 0.6724, 0.0774], ["Te", 0.3313, 0.3497, 0.0058], ["Te", 0.3312, 0.3505, 0.1487], ["Mo", 0.832, 0.0334, 0.0772], ["Te", 0.5005, 0.6825, 0.9958], ["Te", 0.4994, 0.6867, 0.1578], ["Mo", 0.6471, 0.1709, 0.0754], ["Te", 0.3324, 0.8545, 0.0022], ["Te", 0.3327, 0.8557, 0.1417], ["Mo", 0.8325, 0.5361, 0.0749], ["Te", 0.4992, 0.1892, 0.9931], ["Te", 0.4965, 0.1848, 0.1578], ["Mo", 0.0148, 0.8533, 0.0752], ["Te", 0.6646, 0.5204, 0.995], ["Te", 0.6672, 0.5199, 0.1583], ["Mo", 0.0099, 0.349, 0.0769], ["Te", 0.6664, 0.0206, 0.996], ["Te", 0.6629, 0.0183, 0.1565], ["Be", 0.8756, 0.3005, 0.7269], ["Be", 0.2734, 0.0258, 0.6691], ["Be", 0.4303, 0.077, 0.512], ["Be", 0.9908, 0.9792, 0.4357], ["Be", 0.9024, 0.1276, 0.4086], ["O", 0.1831, 0.2984, 0.6293], ["O", 0.5878, 0.3617, 0.5843], ["O", 0.4518, 0.642, 0.57], ["Be", 0.8375, 0.8023, 0.348], ["Be", 0.3226, 0.3508, 0.6045], ["Be", 0.7892, 0.4333, 0.8001], ["O", 0.5851, 0.8711, 0.8767], ["Be", 0.4999, 0.5797, 0.6116], ["O", 0.2139, 0.4564, 0.5168], ["O", 0.9483, 0.6764, 0.7281], ["Be", 0.3067, 0.9134, 0.3009], ["Be", 0.9374, 0.798, 0.4568], ["O", 0.6455, 0.6189, 0.6272], ["O", 0.542, 0.4636, 0.8414], ["O", 0.2586, 0.8938, 0.4314], ["O", 0.747, 0.875, 0.5944], ["Be", 0.4507, 0.7665, 0.8557], ["O", 0.2579, 0.1973, 0.8235], ["Be", 0.4954, 0.8661, 0.6605], ["Be", 0.2445, 0.3065, 0.8506], ["Be", 0.397, 0.5121, 0.3144], ["Be", 0.9138, 0.401, 0.5475], ["O", 0.7717, 0.1602, 0.7416], ["Be", 0.8774, 0.6083, 0.3264], ["O", 0.5978, 0.7642, 0.7198], ["O", 0.6246, 0.5711, 0.43], ["Be", 0.8995, 0.8564, 0.8295], ["Be", 0.2584, 0.7824, 0.6776], ["O", 0.7341, 0.5176, 0.7716], ["O", 0.8894, 0.4545, 0.4932], ["Be", 0.1499, 0.5791, 0.408], ["O", 0.3917, 0.4174, 0.541], ["Be", 0.7405, 0.8604, 0.4135], ["O", 0.5344, 0.5452, 0.7416], ["Be", 0.0539, 0.4218, 0.6407], ["Be", 0.6365, 0.9443, 0.4486], ["O", 0.1394, 0.1765, 0.5408], ["O", 0.2993, 0.0821, 0.5086], ["O", 0.4057, 0.1865, 0.3086], ["Be", 0.7, 0.1596, 0.5169], ["Be", 0.5985, 0.4884, 0.7789], ["O", 0.9377, 0.3145, 0.8046], ["Be", 0.4917, 0.6598, 0.76], ["Be", 0.1403, 0.4479, 0.3305], ["O", 0.0711, 0.124, 0.7539], ["O", 0.4297, 0.1184, 0.6671], ["O", 0.1702, 0.8398, 0.5387], ["O", 0.4832, 0.7997, 0.3265], ["O", 0.9058, 0.8, 0.6231], ["O", 0.166, 0.0132, 0.612], ["O", 0.7669, 0.4885, 0.6562], ["O", 0.792, 0.271, 0.5644], ["Be", 0.4955, 0.1376, 0.3213], ["O", 0.7724, 0.0861, 0.8526], ["Be", 0.1884, 0.7609, 0.4154], ["Be", 0.463, 0.531, 0.8481], ["O", 0.3445, 0.3709, 0.3098], ["O", 0.8875, 0.2268, 0.3728], ["O", 0.301, 0.5647, 0.2999], ["Be", 0.9574, 0.6639, 0.8429], ["Be", 0.4632, 0.2589, 0.6365], ["Be", 0.4252, 0.4198, 0.7075], ["O", 0.3243, 0.4485, 0.8638], ["Be", 0.1902, 0.9343, 0.484], ["Be", 0.6248, 0.5644, 0.3538], ["Be", 0.1866, 0.3075, 0.5138], ["O", 0.2321, 0.6983, 0.3684], ["Be", 0.7605, 0.1937, 0.3371], ["O", 0.9107, 0.0729, 0.3053], ["Be", 0.8293, 0.9927, 0.6357], ["O", 0.0582, 0.5109, 0.3085], ["Be", 0.6384, 0.661, 0.7012], ["Be", 0.0542, 0.3245, 0.837], ["O", 0.464, 0.3257, 0.4668], ["Be", 0.5486, 0.1008, 0.6724], ["O", 0.7595, 0.0724, 0.6271], ["Be", 0.4081, 0.9614, 0.4393], ["O", 0.1172, 0.4672, 0.8536], ["O", 0.5427, 0.9795, 0.4112], ["O", 0.2073, 0.948, 0.3107], ["Be", 0.2557, 0.5244, 0.8669], ["Be", 0.0901, 0.1745, 0.6032], ["O", 0.1028, 0.3169, 0.304], ["O", 0.6378, 0.2198, 0.3503], ["Be", 0.5284, 0.978, 0.5459], ["Be", 0.595, 0.1433, 0.4172], ["Be", 0.5771, 0.4173, 0.4249], ["O", 0.2579, 0.7653, 0.2756], ["O", 0.693, 0.31, 0.8391], ["Be", 0.2546, 0.0958, 0.3295], ["O", 0.5328, 0.6084, 0.329], ["Be", 0.2858, 0.6117, 0.6966], ["Be", 0.7787, 0.9867, 0.3354], ["O", 0.33, 0.6606, 0.8926], ["Be", 0.8201, 0.1804, 0.8018], ["Be", 0.9639, 0.0378, 0.707], ["O", 0.3569, 0.7414, 0.6589], ["O", 0.2876, 0.9894, 0.8387], ["O", 0.4618, 0.1149, 0.4412], ["O", 0.8525, 0.2794, 0.281], ["O", 0.4057, 0.9289, 0.5101], ["O", 0.0597, 0.9207, 0.4663], ["O", 0.5694, 0.4111, 0.3488], ["O", 0.8134, 0.9754, 0.7092], ["O", 0.4071, 0.5411, 0.4547], ["Be", 0.1996, 0.272, 0.3009], ["O", 0.8683, 0.7189, 0.8362], ["Be", 0.5487, 0.6454, 0.4438], ["Be", 0.6256, 0.0076, 0.8641], ["Be", 0.5664, 0.1841, 0.8256], ["O", 0.9817, 0.0591, 0.6355], ["O", 0.5613, 0.989, 0.695], ["O", 0.196, 0.7145, 0.7353], ["O", 0.7733, 0.0031, 0.4114], ["O", 0.0959, 0.2343, 0.8564], ["O", 0.0923, 0.7617, 0.824], ["O", 0.8274, 0.4008, 0.7361], ["Be", 0.2744, 0.8088, 0.5285], ["O", 0.6092, 0.7898, 0.4433], ["Be", 0.2362, 0.1229, 0.5598], ["Be", 0.1041, 0.0098, 0.7505], ["Be", 0.8201, 0.6664, 0.7738], ["Be", 0.171, 0.5453, 0.5474], ["Be", 0.645, 0.2572, 0.5856], ["Be", 0.1711, 0.1864, 0.4195], ["Be", 0.3271, 0.1193, 0.8091], ["O", 0.8193, 0.4641, 0.3189], ["Be", 0.0125, 0.0328, 0.3052], ["Be", 0.0807, 0.7184, 0.7588], ["Be", 0.8394, 0.5367, 0.7143], ["O", 0.5225, 0.8797, 0.5934], ["O", 0.2398, 0.3186, 0.4499], ["O", 0.4002, 0.469, 0.6479], ["O", 0.6633, 0.0105, 0.5152], ["O", 0.2601, 0.141, 0.3988], ["O", 0.1697, 0.4704, 0.3985], ["O", 0.9178, 0.5215, 0.8365], ["Be", 0.7724, 0.3653, 0.4585], ["Be", 0.7423, 0.8467, 0.7432], ["O", 0.4683, 0.1892, 0.7881], ["Be", 0.9618, 0.5908, 0.4723], ["O", 0.6668, 0.2316, 0.6534], ["O", 0.0421, 0.4688, 0.5791], ["Be", 0.5773, 0.7512, 0.3316], ["Be", 0.9929, 0.454, 0.8319], ["Be", 0.7697, 0.7665, 0.6077], ["O", 0.8619, 0.8493, 0.4213], ["O", 0.2852, 0.3515, 0.7346], ["Be", 0.3385, 0.7139, 0.3215], ["O", 0.9671, 0.8904, 0.3164], ["O", 0.7824, 0.6481, 0.3502], ["Be", 0.145, 0.9023, 0.836], ["Be", 0.176, 0.8926, 0.5974], ["Be", 0.9157, 0.4243, 0.304], ["O", 0.0941, 0.6381, 0.4483], ["Be", 0.7406, 0.3608, 0.6805], ["O", 0.3515, 0.6341, 0.7567], ["O", 0.0102, 0.9214, 0.7069], ["O", 0.5546, 0.129, 0.5532], ["Be", 0.6468, 0.8041, 0.8452], ["O", 0.1792, 0.486, 0.6763], ["O", 0.5355, 0.0584, 0.8539], ["Be", 0.6747, 0.9454, 0.5771], ["Be", 0.2246, 0.214, 0.7497], ["O", 0.8873, 0.6592, 0.4602], ["O", 0.0521, 0.9621, 0.8254], ["Be", 0.3998, 0.7311, 0.5848], ["Be", 0.2344, 0.3936, 0.6801], ["Be", 0.7649, 0.5877, 0.424], ["O", 0.2535, 0.0903, 0.7316], ["Be", 0.3066, 0.7273, 0.7749], ["Be", 0.0671, 0.8501, 0.3151], ["Be", 0.8102, 0.2181, 0.6251], ["Be", 0.4314, 0.1981, 0.725], ["O", 0.78, 0.8714, 0.8177], ["Be", 0.3856, 0.397, 0.4699], ["O", 0.2729, 0.6891, 0.5489], ["O", 0.0211, 0.7054, 0.3199], ["Be", 0.4373, 0.3204, 0.3213], ["Be", 0.717, 0.0458, 0.6986], ["O", 0.4471, 0.9959, 0.3113], ["Be", 0.3735, 0.5367, 0.5255], ["O", 0.7089, 0.2224, 0.4582], ["O", 0.0227, 0.1133, 0.4201], ["Be", 0.5289, 0.9435, 0.3424], ["O", 0.7153, 0.4315, 0.4223], ["Be", 0.464, 0.3347, 0.543], ["Be", 0.2487, 0.4555, 0.4449], ["Be", 0.3623, 0.1634, 0.4457], ["O", 0.928, 0.3121, 0.6641], ["O", 0.6814, 0.0373, 0.3152], ["Be", 0.0975, 0.1199, 0.8239], ["O", 0.3587, 0.2398, 0.5925], ["O", 0.1543, 0.1313, 0.2988], ["O", 0.4824, 0.3293, 0.6966], ["Be", 0.3953, 0.955, 0.8367], ["Be", 0.6881, 0.3771, 0.3536], ["Be", 0.6649, 0.4926, 0.6212], ["O", 0.7244, 0.837, 0.3372], ["Be", 0.0181, 0.9459, 0.6343], ["O", 0.5223, 0.6738, 0.8319], ["O", 0.3808, 0.8271, 0.8199], ["Be", 0.961, 0.2186, 0.316], ["O", 0.2369, 0.8835, 0.655], ["Be", 0.1196, 0.6588, 0.314], ["Be", 0.9134, 0.7781, 0.6911], ["O", 0.7807, 0.7351, 0.7268], ["H", 0.2774, 0.5525, 0.2591], ["H", 0.8182, 0.2725, 0.2424], ["H", 0.2697, 0.77, 0.2338], ["H", 0.6723, 0.0332, 0.2733], ["H", 0.7952, 0.0207, 0.8452], ["H", 0.5631, 0.4208, 0.8702], ["H", 0.7318, 0.3122, 0.8759], ["H", 0.2744, 0.695, 0.8942]]}, "definitions": "The barrier for holes is the channel's valence edge less the insulator's, and that for electrons is the insulator's conduction edge less the channel's. By our own rule, the glass's valence edge passes over one filled level for every 20 anions, which in oxides usually puts it 0.2 to 0.7 eV under the highest, and with nitrogen can put it further. Its conduction edge passes over up to as many empty levels that are spread over fewer than ten atoms.", "run_times": ["r²SCAN and HSE06 on the channel in our DFT code, 2 runs (3 to 12 atoms): 17 to 235 s each on 16 vCPUs (AMD EPYC, Intel Xeon).", "melt, quench and vibrations of the glass with PET-MAD, 6 runs (152 atoms): 3,662 to 5,825 s each on 4 vCPUs (AMD EPYC).", "r²SCAN relaxation of the glass in our DFT code, 6 runs (152 atoms): 61 to 230 s each on 16 vCPUs (AMD EPYC, Intel Xeon).", "levels of the glass in our DFT code, once with HSE06 and twice with dielectric-dependent PBE0, 6 runs (152 atoms): 126 to 235 s each on 16 vCPUs (AMD EPYC, Intel Xeon).", "melt and quench of the film with PET-MAD, 16 runs (220 atoms): 1,526 to 5,645 s each on 4 vCPUs (AMD EPYC, Intel Xeon).", "relaxation of the sheet on the film with PET-MAD and D3, 16 runs (256 atoms): 835 to 1,435 s each on 4 vCPUs (AMD EPYC).", "r²SCAN+rVV10 relaxation of the stack in our DFT code, 16 runs (256 atoms): 81 to 168 s each on 16 vCPUs (AMD EPYC)."]}